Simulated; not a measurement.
{"formula": "Y3RhSn3", "space_group": "C2/m", "property": "band gap", "method": {"name": "HSE06, without phonons or spin–orbit coupling", "program": "dft", "known_error": "In our tests HSE06 closed several narrow gaps, of up to 0.3 eV, and an optical one of 0.75 eV. A zero can also be false where the real crystal has a lower symmetry."}, "structure": {"cell": {"a": 11.123, "b": 4.479, "c": 14.891, "beta": 109.22}, "sites": [["Y", "4i", 0.0235, 0, 0.3812], ["Y", "4i", 0.0985, 0, 0.9218], ["Y", "4i", 0.2373, 0, 0.2389], ["Rh", "4i", 0.2572, 0, 0.6134], ["Sn", "4i", 0.3535, 0, 0.4627], ["Sn", "4i", 0.3722, 0, 0.9234], ["Sn", "4i", 0.4764, 0, 0.7644]], "relaxed_in": "r²SCAN", "starting_structure": "a calculated one from the Alexandria database"}, "values": {"band_gap_eV": 0.0, "band_gap_with_spin_orbit_eV": null}, "ground_state": {"method": "r²SCAN", "program": "dft", "energy_above_hull_meV_per_atom": 13, "band_gap_eV": 0.0, "band_gap_with_spin_orbit_eV": 0.0, "magnetic_order": "none"}, "notes_on_the_results": {"notes": ["HSE06 with spin–orbit coupling wasn't run, since so plain a metal would have no gap with it either."]}, "run_times": {"this_property": ["HSE06 single point with band energies (14 atoms, 54 k-points, bands at 13 k-points): 65 s on 16 vCPUs (Intel Xeon)."]}}